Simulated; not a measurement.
{"film": "amorphous In–Ga–Zn oxide (In:Ga:Zn = 2:1:3)", "defect": "an oxygen vacancy", "series": "Oxygen vacancies in amorphous In–Ga–Zn oxide (In:Ga:Zn = 2:1:3), from site to site", "method": "Plane-wave PAW DFT in our DFT code, at the one k-point (¼, ¼, ¼) and at the film's own fixed lattice. r²SCAN found the structures, with the middle of a smooth cutoff at 330 eV in the searches and then at 540 eV. HSE06, DD-PBE0 and HISS are single points at those structures, at 510 eV. DD-PBE0 has 1/ε∞ = 0.26 of exact exchange, by the film's calculated ε∞, and HISS is a double range-separated hybrid. An even number of electrons was relaxed without spin, and then tested for a lower magnetic state in r²SCAN, but in the hybrids only at saddles with a narrow gap. \"HSE06, relaxed\" is no single point, but has each structure converged again in HSE06. At each charge DFT relaxed starting structures about the site, and for a full shell that stayed there a learned potential proposed more. The lowest form at the site was taken, which needn't be the lowest in the cell. Where hops were searched, it then settled, step by step, into any lower minimum that it reaches with its electrons kept, either over less than 0.2 eV or, if that minimum is no hop away, by a way no higher than its lowest hop. Values are for the settled form unless they say otherwise. A vacancy lies at that O site of the perfect film which is left over when all O are matched to those by the least movement, so it can move while trapped electrons stay on some of the same metals. An ionised one often settles at another site, and its main level then includes that move. Annealing, which wasn't done, would let an ionised one find lower sites and the glass close up further about it, and so raise its levels. A formation energy has the Fermi level at the conduction edge, counts O from ½O₂ and H from ½H₂ at rest, and has Kumagai and Oba's correction for a charge's images. A level (q/q′) is the Fermi level at which those charges tie. Levels are counted from the same method's conduction edge in the perfect cell, with its atoms at rest, so a negative one is in the gap and a positive one in the band. That edge is at Γ, from a 2×2×2 mesh. Electrons that spread over more than a quarter of the atoms are the band's, and give no value. Atoms' shares and charges, lengths and harmonic wavenumbers are r²SCAN's. A free energy adds the ideal gas and three modes for each atom that comes or goes, and no other change in the film's vibrations or edges. To see whether the glass itself had relaxed, each full shell's form was undone, with any missing O put back in the best of up to 25 holes. A form one hop away wasn't, and may include such a gain. It's the end of one of the lowest few hops, and others may end lower. In, Ga and Zn count as bonded to O within 2.65, 2.35 and 2.5 Å, and to H within 2.45, 2.2 and 2.25. A bond to O is broken or made if it passes that by 0.15 Å on both sides. Coordinates are in Å from the O, the vacant site, the H or the middle of two H.", "film's_making": "The film is modelled by 7 cubic, periodic and stoichiometric cells of 162 atoms, with no surface and no hydrogen of their own. A learned potential cooled each from a melt, at 10 K/ps from 1,900 to 700 K, at no pressure. 3 more of this film's cells were dropped for beginning to crystallise. r²SCAN relaxed the cells to zero pressure, though a cube keeps a shear stress of about 1 GPa, and aged them: it put a vacancy (neutral, and +2) or a proton at each O, or a hydride beside each metal atom, relaxed, undid that and relaxed again, and kept any form that was over 0.04 eV lower with no O–O or metal–metal bond. A wider search can still find lower ones. A sputtered or ALD film isn't made so, and its structure may differ.", "known_errors": "At 34 sites r²SCAN's search was repeated with twice the effort and another seed. Of their 60 forms, 49 kept their energy within 0.05 eV. Seven came out lower, by up to 0.4 eV (about 30% of r²SCAN's gap), and four higher, by up to 0.75. Forms in five compositions were relaxed again in cells eight times as large, in r²SCAN at the lower cutoff and with no new search. Some bare vacancies then gave their electrons to the band, and fell by 0.4 to 1.5 eV (30% of r²SCAN's gap or more), so the small cell can hold forms that a film wouldn't. They were all three neutral ones whose filled level lay within 0.3 eV of the conduction edge, three of 13 from there to 0.7, and seven of nine at +1 within 0.6, but none of 13 deeper forms. With electrons kept at the defect, 39 levels moved by 0.05 eV (root mean square; 4% of that gap), and 81 formation energies by 0.06, but 20 others, in which more than five atoms move over 0.5 Å, by 0.18 (15%). At the same structures, 16 r²SCAN levels differed in VASP by 0.04 eV, and 40 formation energies by 0.07 (root mean squares; 3 and 5% of the gap). From each method's conduction edge, 29 levels lay on average 0.57 eV higher in r²SCAN than in the RPA with G₀W₀'s edge, and 0.40 higher in HSE06 (19 and 14% of G₀W₀'s gap). DD-PBE0's and HISS's differed from the RPA's by 2 and 5% of it (root mean squares), though their gaps are 17% wider. Where the ionised vacancy barely stays at its site, how far it settles depends on the search. ", "lab_check": "We found no measured thermodynamic level or formation energy of this defect in an amorphous film, so those and their trends with composition are unchecked. In crystalline ZnO, each method makes the vacancy deep, with no stable +1 charge, as is observed. Its filled level's depth there was 32% (1.0 eV) less than its absorption peak's energy in HSE06, which misses our bar of 0.8 eV, and 9 to 11% less in DD-PBE0 and HISS. With no bar set, 53 neutral vacancies' filled levels in amorphous InGaZnO₄ were compared with the mean optical depths of states in two sorts of transistor, which were put down to vacancies only by comparison with DFT. On average HSE06's were 17 and 31% too shallow, DD-PBE0's 36 and 13% too deep, and HISS's within 15%. HSE06's gap of amorphous InGaZnO₄ is 21% under measured ones, and DD-PBE0's and HISS's are 8 to 9% over.", "cell": {"atoms": "In24 Ga12 Zn36 O90", "side_Å": 12.56, "film's_density_g/cm³": 6.06}, "site": "cell 1, site 152 (In2GaZn), an O that was chosen at random, apart from its cell's others, but its defect then led to a lower form of the cell, in which it needn't be a typical one", "that_O_in_the_perfect_film": {"its_metals_(and_how_many_O_each_has)": "Ga at 1.89 Å (4 O), Zn at 2.12 Å (4 O), In at 2.22 Å (6 O), In at 2.26 Å (6 O)", "Bader_charge_e": -1.3, "electron's_potential_energy_over_the_mean_at_O_eV": 0.18, "atoms_within_3.5_Å_xyz": "O 0.00 0.00 0.00; Ga 1.05 0.51 -1.48; Zn 0.93 -0.14 1.90; In -1.86 0.98 0.70; In -0.73 -2.13 -0.16; O 0.39 -1.98 1.78; O -2.21 -1.13 1.09; O 1.40 2.20 -1.01; O 0.35 -2.17 -1.94; Zn 1.28 2.53 0.87; O -2.35 1.01 -1.62; O -0.74 2.85 0.80; O 2.62 -0.53 -1.49; O 2.57 0.83 1.52; O 0.44 0.36 -3.22; Zn 3.41 -0.47 0.27"}, "cell's_gap_eV": {"r²SCAN": 0.71, "HSE06": 1.79, "DD-PBE0": 2.58, "HISS": 2.68, "HSE06, relaxed": 1.85}, "calculated_static_permittivity_in_the_correction": 14.4, "charges": [{"charge": "+2", "starting_structures": "25, of which 5 went to another place or bonding", "film's_change": {"furthest_move": "Ga by 0.90 Å", "move_over_0.5_Å": "1 Ga and 1 Zn", "bonds_broken": "1 In–O, 1 Ga–O and 1 Zn–O", "bonds_made": "1 In–O and 1 Ga–O"}, "atoms_within_3.5_Å_xyz": "O -2.07 -0.95 0.70; In -0.78 -2.31 -0.23; In -2.06 1.14 0.77; O 0.36 -1.90 1.68; Zn 1.13 -0.32 2.31; Ga 1.72 0.84 -1.99; O 1.43 2.21 -0.91; O 0.32 -2.05 -1.93; Zn 1.31 2.43 1.00; O -0.70 2.77 0.83; O -2.34 1.02 -1.59; O 2.64 -0.59 -1.33; O 2.51 0.77 1.61; O 0.53 0.43 -3.30; Zn -1.39 0.03 -3.07; Zn 3.42 -0.51 0.39", "formation_energy_eV": {"r²SCAN": 2.27, "HSE06": 2.34, "DD-PBE0": 3.03, "HISS": 3.22, "HSE06, relaxed": 2.38}, "of_which_the_images'_correction_in_r²SCAN_eV": 0.4, "a_lower_form_one_hop_away": {"hop": "the vacancy moves", "barrier_in_r²SCAN_eV": 0.42, "formation_energy_eV": {"r²SCAN": 1.33, "HSE06": 1.43, "DD-PBE0": 2.13, "HISS": 2.42, "HSE06, relaxed": 1.48}}}, {"charge": "+1", "starting_structures": "3, of which 3 gave electrons to the conduction band", "no_form": "r²SCAN found none here, and the hybrids weren't tried."}, {"charge": "0", "starting_structures": "37, of which 25 gave electrons to the conduction band", "trapped_electrons": {"of_the_highest_filled_level": "Ga with 3 O has 18% (and gains 0.65 e), In with 5 O has 12% (and gains 0.37 e)", "closest_of_those_metals": "Ga–In at 2.87 Å, against 3.46 in the perfect film"}, "film's_change": {"furthest_move": "Zn by 0.54 Å", "move_over_0.5_Å": "1 Zn and 1 O", "bonds_made": "1 Zn–O"}, "atoms_within_3.5_Å_xyz": "Ga 0.89 0.17 -1.41; In -0.64 -2.01 -0.34; O 1.36 1.79 -0.81; In -2.02 1.11 0.83; O -2.08 -0.99 1.01; O 0.47 -1.84 1.68; Zn 1.22 -0.27 2.35; Zn 1.23 2.45 0.97; O -2.34 1.05 -1.56; O -0.77 2.84 0.81; O 2.61 -0.66 -1.51; O 2.62 0.76 1.61; O 0.49 0.25 -3.25; O 0.47 -2.64 -2.09; Zn 3.38 -0.47 0.25; Zn -1.48 0.06 -3.09", "trapped_electrons'_Kohn–Sham_level_eV": {"r²SCAN": -0.05, "HSE06": -0.47, "DD-PBE0": -1.16, "HISS": -0.85, "HSE06, relaxed": -0.67}, "formation_energy_eV": {"r²SCAN": 4.03, "HSE06": 3.88, "DD-PBE0": 3.93, "HISS": 4.43, "HSE06, relaxed": 3.86}}], "level_(+2/0)_from_the_conduction_edge_eV": {"r²SCAN": 0.88, "HSE06": 0.77, "DD-PBE0": 0.45, "HISS": 0.6, "HSE06, relaxed": 0.74}, "that_level_with_the_lower_forms_one_hop_away_eV": {"r²SCAN": 1.35, "HSE06": 1.23, "DD-PBE0": 0.9, "HISS": 1.0, "HSE06, relaxed": 1.19}, "stable_charge_at_the_conduction_edge,_before_any_hop": {"r²SCAN": "+2", "HSE06": "+2", "DD-PBE0": "+2", "HISS": "+2", "HSE06, relaxed": "+2"}, "those_methods_agree_on_it": true, "notes": ["Adding this defect and undoing it lowered the cell by 0.44 eV in r²SCAN, so the search began again from the lower cell, in which the chosen O may have moved, and all values are counted from that.", "At charge 0, in r²SCAN, the highest filled level lies over the conduction edge or within 0.3 eV of it, so in a larger cell the band may take its electrons.", "At charge 0, r²SCAN's search found a way under 0.2 eV high on which it gives electrons to the conduction band."], "note_on_the_runs": "A run of rough relaxations has up to four, with the time of all and the steps of the longest.", "run_times": ["rough r²SCAN relaxations of a search, in our DFT code, 25 runs (161 to 162 atoms): 53 to 662 s each on 8 vCPUs (AMD EPYC, Intel Xeon).", "relaxations with a learned potential, and not DFT, 6 runs (161 atoms): 4 to 8 s each on one shared H100.", "rough r²SCAN relaxations of a search, in our DFT code, 56 runs (161 to 162 atoms): 55 to 2,550 s each on 4 vCPUs (AMD EPYC, Intel Xeon).", "r²SCAN relaxation and single point, in our DFT code, 5 runs (161 to 162 atoms): 152 to 400 s each on 8 vCPUs (AMD EPYC, Intel Xeon).", "single points in HSE06, DD-PBE0, HISS, with the search for lower states, in our DFT code, 3 runs (161 to 162 atoms): 41 to 43 s each on one H100.", "HSE06 relaxation and single point, in our DFT code, 3 runs (161 to 162 atoms): 22 to 30 s each on one H100.", "the molecule O₂ in each method, in our DFT code (2 atoms): 46 s on one H200.", "r²SCAN force constants by finite differences, in our DFT code (162 atoms): 153 s on 8 vCPUs (AMD EPYC).", "rough r²SCAN relaxations of a search, in our DFT code (162 atoms): 9 s on one H200.", "single points in r²SCAN, HSE06, DD-PBE0, HISS, with the search for lower states, in our DFT code (162 atoms): 127 s on one H100.", "single points in HSE06, with the search for lower states, in our DFT code (162 atoms): 37 s on one H100.", "r²SCAN relaxation and single point, in our DFT code (162 atoms): 15 s on one H200."]}